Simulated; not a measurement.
{"formula": "WTe2", "space_group": "P6_3/mmc", "property": "Seebeck coefficient against doping and temperature", "of": {"carriers": "holes"}, "method": {"name": "Boltzmann equation at a constant relaxation time, on r²SCAN's bands with spin–orbit coupling and without rVV10", "program": "The DFT code and BoltzTraP2 26.3.1", "known_error": "In our tests on 18 doped crystals with gaps under 1 eV in r²SCAN, it missed 76 measured coefficients by 24 μV/K in the median, and nine in ten by under 100. Our checks add no k-points between the lines that a note describes, so a value can occasionally be off by several times what they show, above all where many bands cross near an edge, as in a supercell."}, "notes": ["Each mass is that of one parabolic band with as many holes and the same conductivity or Seebeck coefficient. Those are of the holes alone, and count the undoped crystal's own among them.", "The values without an axis are for grains of all orientations side by side.", "While one sign of carrier conducts, the coefficient depends on how the relaxation time changes with energy, and not on its length. The second set of values has scattering in proportion to the density of states, which in doped crystals missed measurements by more, nearly always falling short, and sometimes had the wrong sign.", "The highest power factor is sought among the dopings of 10¹⁷ to 10²¹ per cm³ that give the coefficient the carriers' own sign, and leave the Fermi level within 0.5 eV of the gap.", "Doping only moves the Fermi level in the static crystal's bands, which is crude at 10²¹ per cm³. Phonon drag and polarons are left out, and whether the crystal can be so doped or so heated isn't calculated.", "The remaining notes are on the crystal's structure and ground state.", "A real form can lie above another if it is made at high pressure or temperature. DFT can also misrank two forms, as r²SCAN puts rutile above anatase, and hcp Co above bcc.", "Without spin–orbit coupling, a narrow gap in r²SCAN+rVV10 of a compound of Sb, Te, Hg or Tl can be too wide as well as too narrow.", "With spin–orbit coupling a gap in r²SCAN+rVV10 is usually too narrow, so it needn't be nearer the real one than the gap without."], "caution": "Some of these results are doubtful; see the notes after them.", "values": {"net_doping_per_cm3": [1e+18, 1e+19, 1e+20, 1e+21], "seebeck_coefficient_microvolt_per_K": {"300 K": [485, 291, 121, 34], "600 K": [577, 388, 202, 69], "900 K": [39, 404, 258, 105]}, "seebeck_coefficient_with_scattering_by_density_of_states_microvolt_per_K": {"300 K": [422, 229, 69, 7], "600 K": [514, 320, 135, 17], "900 K": [264, 360, 186, 36]}, "seebeck_coefficient_by_axis_microvolt_per_K": {"a": {"300 K": [487, 293, 120, 32], "600 K": [576, 386, 199, 65], "900 K": [77, 406, 254, 102]}, "c": {"300 K": [449, 257, 132, 55], "600 K": [592, 429, 259, 103], "900 K": [-248, 386, 315, 134]}}, "conductivity_over_relaxation_time_1e18_per_ohm_m_s": {"300 K": [0.056, 0.55, 4.8, 27], "600 K": [0.044, 0.43, 3.9, 25], "900 K": [0.14, 0.37, 3.3, 23]}, "conductivity_over_relaxation_time_by_axis_1e18_per_ohm_m_s": {"a": {"300 K": [0.079, 0.78, 6.9, 36], "600 K": [0.062, 0.61, 5.6, 34], "900 K": [0.18, 0.51, 4.5, 31]}, "c": {"300 K": [0.0088, 0.083, 0.54, 8.5], "600 K": [0.0069, 0.067, 0.65, 8.0], "900 K": [0.048, 0.078, 0.69, 7.4]}}, "undoped_seebeck_coefficient_microvolt_per_K": {"600 K": -114, "900 K": -119}, "undoped_seebeck_coefficient_with_scattering_by_density_of_states_microvolt_per_K": {"600 K": 291, "900 K": 163}, "undoped_seebeck_coefficient_by_axis_microvolt_per_K": {"a": {"600 K": -39, "900 K": -80}, "c": {"600 K": -584, "900 K": -373}}, "undoped_conductivity_over_relaxation_time_1e18_per_ohm_m_s": {"600 K": 0.0059, "900 K": 0.14}, "undoped_conductivity_over_relaxation_time_by_axis_1e18_per_ohm_m_s": {"a": {"600 K": 0.0077, "900 K": 0.18}, "c": {"600 K": 0.0024, "900 K": 0.054}}, "undoped_carriers_of_each_sign_per_cm3": {"600 K": 6.4e+16, "900 K": 1.7e+18}, "fermi_level_below_the_valence_band_top_eV": {"300 K": [-0.08, -0.02, 0.07, 0.26], "600 K": [-0.23, -0.11, 0.03, 0.25], "900 K": [-0.34, -0.22, -0.03, 0.22]}, "conductivity_mass_in_electron_masses": {"300 K": [0.51, 0.52, 0.59, 1.0], "600 K": [0.65, 0.66, 0.72, 1.1], "900 K": [0.82, 0.82, 0.86, 1.2]}, "seebeck_mass_in_electron_masses": {"300 K": [0.94, 0.95, 0.98, 1.1], "600 K": [1.0, 1.0, 1.1, 1.2], "900 K": [1.1, 1.1, 1.1, 1.3]}, "highest_power_factor_over_relaxation_time_1e10_W_per_m_K2_s": {"300 K": 7.2, "600 K": 17, "900 K": 28}, "doping_at_that_power_factor_per_cm3": {"300 K": 7e+19, "600 K": 2e+20, "900 K": 4e+20}, "seebeck_coefficient_at_that_power_factor_microvolt_per_K": {"300 K": 148, "600 K": 151, "900 K": 153}, "gap_of_these_bands_eV": 0.79}, "structure": {"cell": {"a": 3.539, "c": 14.212}, "sites": [["W", "2c", "1/3", "2/3", 0.25], ["Te", "4f", "1/3", "2/3", 0.6234]], "relaxed_in": "r²SCAN+rVV10", "starting_structure": "a calculated one from the Materials Project"}, "ground_state": {"method": "r²SCAN+rVV10", "program": "dft", "energy_above_hull_meV_per_atom": 30, "magnetic_order": "none"}, "notes_on_the_results": {"notes": ["The undoped crystal's own electrons and holes change the coefficient by 10 μV/K or more up to 10¹⁹ per cm³ at 900 K, and the second set's often at heavier doping and lower temperature too. Those values hang on the gap, and on giving electrons and holes the same relaxation time. r²SCAN usually makes a gap too narrow. HSE06 gives these bands a gap of 0.98 eV.", "The bands have a gap of 0.79 eV, against a gap of 0.98 eV without spin–orbit coupling.", "The sums count the calculated bands' states within 1.2 eV of the band edges, with BoltzTraP2's limit on the Fermi function's argument (fd._FD_XMAX) set to 60. For the second set, our script finds the mean squared velocity at each energy in bins of 0.005 meV, on up to eight randomly shifted k-meshes.", "BoltzTraP2 interpolated the bands from 294 k-points that symmetry leaves distinct, and misses further points near the edges by about 1 meV. The crystal's lattice planes lie up to 14.2 Å apart, so each k-point near a band edge was put on a line of 12 across the zone, at right angles to those planes. As a check, the sums were repeated with lines of half as many, and with a Fourier series that is smoother from one line to the next, each time with other random shifts. That changes the given tables of Seebeck coefficients and conductivities by 3% or less, with a coefficient's size taken as at least 86 μV/K and at most 500.", "The undoped values hang on the gap, and the coefficient above all on the assumption that electrons and holes have the same relaxation time. At 600 and 900 K the two sets disagree even in its sign, so the bands alone don't settle it. At 600 K they hold only for a perfect crystal, since a real one's defects can outnumber so few carriers. At 300 K so few carriers cross the gap that they aren't given.", "The remaining notes are on the crystal's structure and ground state.", "The crystal lies 30 meV per atom above another structure of this formula, one from the Materials Project in space group Pmn2_1."]}, "run_times": {"this_property": ["r²SCAN single point, 2 runs (6 atoms): 4 s (98 k-points) and 4 s (363 k-points) on 4 vCPUs (AMD EPYC 9R45).", "r²SCAN single point with band energies, 3 runs (6 atoms, 98 k-points): from 4 s (bands at 24 k-points) to 6 s (bands at 14 k-points) on 4 vCPUs, summing to 16 s.", "r²SCAN+SOC single point with band energies, 2 runs (6 atoms, 98 k-points): 8 s (bands at 32 k-points) and 17 s (bands at 93 k-points) on 16 vCPUs (AMD EPYC).", "r²SCAN+SOC single point with band energies, 2 runs (6 atoms, 98 k-points): 16 s (bands at 17 k-points) and 3.1 min (bands at 190 k-points) on 4 vCPUs.", "BoltzTraP2, band interpolation and Boltzmann transport, 3 runs (6 atoms, 10 bands): from 29 s to 35 s (both of those: 294 irreducible k-points) on 4 vCPUs (Intel Xeon), summing to 97 s.", "Together these used 28 vCPU-minutes."]}}